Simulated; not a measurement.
{"formula": "W6Mn6C", "space_group": "Fd-3m", "property": "relaxed structure and formation energy", "method": {"name": "r²SCAN", "program": "dft", "known_error": "On magnetic metals in our tests, it missed measured formation enthalpies by 0.08 eV per atom and volumes by 2% on average. Its competing phases and elements may have used any of our builds. Put on one zero, their energies agreed within 0.13 meV per atom in nine of ten, but about one magnetic run in fifty ended in another state."}, "notes": ["A learned potential took the relaxation's first steps, and DFT finished it. No distortion of lower symmetry was looked for, except any that an order of spins or orbitals brings, so the crystal may be unstable against one.", "The values with spin–orbit coupling rest on a further run, with no atom moved and the spins started along c. All the others leave it out.", "The hull is built from a list of measured and predicted phases of these elements, in the same method. Most of those were relaxed by a learned potential and then loosely by DFT, which in a few left the potential's cell as it was.", "In our tests the cohesive energies of 22 transition metals missed by 0.4 eV per atom on average, and a compound carries its elements' errors in proportion.", "The states at the Fermi level are averaged over about 0.1 eV.", "A label such as Mn1 counts that element's sites, in the structure's order.", "Our list of phases has no other structure of this formula, so none was compared.", "r²SCAN can give a metal moments that are too large, or that the real one lacks, and can choose the wrong order."], "caution": "Some of these results are doubtful; see the notes after them.", "structure": {"origin_choice": 2, "cell": {"a": 11.048}, "sites": [["W", "48f", 0.4291, 0.125, 0.125], ["Mn", "16c", 0, 0, 0], ["Mn", "32e", 0.2059, 0.2059, 0.2059], ["C", "8b", 0.375, 0.375, 0.375]], "relaxed_in": "r²SCAN", "before_relaxation": {"source": "a guess, made by putting other elements into another crystal's structure, and relaxing or resizing it with learned potentials", "space_group": "Fd-3m", "origin_choice": 2, "cell": {"a": 11.067}, "sites": [["W", "48f", 0.4313, 0.125, 0.125], ["Mn", "16c", 0, 0, 0], ["Mn", "32e", 0.2075, 0.2075, 0.2075], ["C", "8b", 0.375, 0.375, 0.375]]}}, "values": {"formation_energy_eV_per_atom": 0.059, "energy_above_hull_meV_per_atom": 88, "cohesive_energy_eV_per_atom": 5.69, "band_gap_eV": 0.0, "states_at_fermi_level_per_eV_per_atom": 0.63, "unenhanced_sommerfeld_coefficient_mJ_per_K2_per_mol_of_atoms": 1.48, "density_g_per_cm3": 14.23, "volume_Å3_per_atom": 12.97, "magnetic_order": "antiferromagnetic", "kind_of_order_is_decided_in_this_method": true, "net_moment_μB_per_formula_unit": 0.0, "formation_energy_with_spin_orbit_eV_per_atom": 0.066, "band_gap_with_spin_orbit_eV": 0.0, "states_at_fermi_level_with_spin_orbit_per_eV_per_atom": 0.63, "dimensions_of_bonding": 3, "is_polar": false, "nearest_neighbours_Å": {"W–C": 2.16, "Mn–Mn": 2.38}, "neighbours": {"W": "1 C at 2.16 Å, 6 Mn (2 at 2.66, 2 at 2.77 and 2 at 2.78 Å) and 8 W (4 at 2.89 and 4 at 3.06 Å)", "Mn1": "6 Mn at 2.38 Å and 6 W at 2.78 Å [icosahedron]", "Mn2": "6 Mn (3 at 2.38 and 3 at 2.53 Å) and 6 W (3 at 2.66 and 3 at 2.77 Å) [icosahedron]", "C": "6 W at 2.16 Å [CW₆ octahedron]"}, "lowest_mixture_of_other_formulas": [{"formula": "W", "share_of_atoms": 0.462}, {"formula": "Mn4C", "space_group": "Pm-3m", "share_of_atoms": 0.385, "formation_energy_eV_per_atom": -0.076, "structure_is_from": "our own calculations"}, {"formula": "Mn", "share_of_atoms": 0.154}], "energy_above_that_mixture_meV_per_atom": 88}, "notes_on_the_results": {"notes": ["The formation energy is relative to bcc W, antiferromagnetic δ-Mn (lower in r²SCAN than its usual form) and graphite.", "The relaxed crystal is itself among the listed phases, one built by analogy with a form of W₆Fe₆C.", "In its magnetic order, a distortion strains the crystal by up to 0.3% and shifts atoms by up to 0.02 Å, which is averaged out in the structure that is given."]}, "run_times": {"relaxation_and_ground_state": ["The learned potential PET-OMat, first guess at the structure, which DFT may not use (26 atoms): 10 s on 4 vCPUs (AMD EPYC).", "r²SCAN single point, 5 runs (26 atoms): from 16 s (5×5×5 k-mesh, light settings) to 75 s (5×5×5 k-mesh, spin-polarised, light settings) on 4 vCPUs (Intel Xeon), summing to 3.1 min.", "r²SCAN single point, 32 runs (spin-polarised): from 6 s to 3.4 min (both of those: 26 atoms, 5×5×5 k-mesh, light settings) on 16 vCPUs, summing to 26 min.", "r²SCAN relaxation, 5 runs (spin-polarised): from 30 s (26 atoms, 5×5×5 k-mesh, 7 steps) to 3.1 min (52 atoms, 64 k-points, 8 steps) on 16 vCPUs (Intel Xeon), summing to 5.8 min.", "r²SCAN single point, 2 runs (26 atoms, 5×5×5 k-mesh, spin-polarised, light settings): 3.4 to 6.0 min each on 16 vCPUs (AMD EPYC).", "r²SCAN single point with band energies (26 atoms, 7×7×7 k-mesh, bands at 116 k-points, spin-polarised): 88 s on 16 vCPUs (AMD EPYC).", "r²SCAN single point with density of states (26 atoms, 75 k-points, 600-point k-mesh for the density of states, spin-polarised): 31 s on 16 vCPUs (AMD EPYC).", "r²SCAN+SOC single point with density of states (26 atoms, 75 k-points, 600-point k-mesh for the density of states): 5.0 min on 16 vCPUs (Intel Xeon).", "Together these used 13 vCPU-hours."]}}